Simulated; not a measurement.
{"formula": "LuIr", "space_group": "Pm-3m", "property": "Bader charges", "method": {"name": "r²SCAN, with Bader's analysis of the density", "program": "our DFT code", "known_error": "In our tests on over 100 crystals, our DFT code's and VASP's mean charges of an element differed by 0.01 e in the median, and by about 0.3 e at most, in perchlorates, where our DFT code's match a calculation with all the electrons."}, "notes": ["A Bader charge is not an oxidation state: in a salt it's usually smaller, and in an alloy it also counts how the atoms share the space.", "Our own script averages the atoms' charges, and gives any maximum of the density on a bond between two like atoms of a non-metal or metalloid to those atoms.", "Electrons between the atoms, as in an electride, count as an atom's unless the density has a maximum there.", "The values leave out spin–orbit coupling."], "structure": {"cell": {"a": 3.335}, "sites": [["Lu", "1a", 0, 0, 0], ["Ir", "1b", 0.5, 0.5, 0.5]], "relaxed_in": "r²SCAN", "starting_structure": "a measured one from the Crystallography Open Database"}, "values": {"mean_charges_e": {"Lu": 1.63, "Ir": -1.63}, "mean_basin_volumes_Å3": {"Lu": 12.9, "Ir": 24.2}}, "ground_state": {"method": "r²SCAN", "program": "our DFT code", "energy_above_hull_meV_per_atom": 0, "magnetic_order": "none"}, "run_times": {"this_property": ["Our DFT code, r²SCAN single point with Bader charges (2 atoms, 5,488 k-points, spin-polarised): 36 s on 4 vCPUs (AMD EPYC)."]}}